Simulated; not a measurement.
{"title": "H* → H(g), at a surface C atom on H-covered 4H-SiC(000-1)", "sort": "desorption of a radical", "process": "epitaxy on 4H-SiC from the vapour, or its doping, pretreatment or contamination", "equation": "H* → H(g)", "surface": "H-covered 4H-SiC(000-1): the face that ends in C. Each dangling bond bears H. The site is two neighbouring top atoms (C and C), which each bear H. The step takes place at the first of those two atoms. In the equation, * marks a group on the surface.", "series": [{"series": "desorption of a radical, as the face changes (reaction: H* → H(g); crystal: 4H-SiC; cover of the other sites: H; other atom's group: H)", "what_changes": "the face", "here": "(000-1), at a surface C atom"}, {"series": "desorption of a radical, as the reaction changes (crystal: 4H-SiC; face: (000-1); cover of the other sites: H; other atom's group: H; at a surface C atom)", "what_changes": "the reaction", "here": "H* → H(g)"}, {"series": "desorption of a radical, as the crystal changes (reaction: H* → H(g); face: (000-1); cover of the other sites: H; other atom's group: H)", "what_changes": "the crystal", "here": "4H-SiC, at a surface C atom"}], "method": {"slab": "The slab has 8 atomic layers, and was built at the bulk's r²SCAN+rVV10 lattice constants. Its lowest two layers are held, as is the underside's ending of H. The top's reconstruction and cover were chosen, and weren't tested against others. For this record DFT relaxed all but the 36 held atoms of the slab's 120 (Si₄₈C₄₈H₂₄), in a periodic cell of 10.65 by 10.65 Å at 120° (0.98 nm²) that is 22.5 Å high.", "dft": "Plane-wave PAW DFT in our DFT code, with a cutoff of 510 eV (around which the plane waves fade out), a 2×2 mesh of k-points shifted from Γ by 0.5 and 0.5 of a step, Gaussian smearing of 0.02 eV and a dipole correction. Each gas is one molecule in a box, at the same cutoff. Structures were converged on r²SCAN+rVV10's own forces, to 0.03 eV/Å unless a doubt says otherwise, by our optimiser, in which a learned potential only chooses the next point. Each energy is then a single point with a search for lower electronic states, magnetic ones included. The values in HSE06-D3(BJ), rev-vdW-DF2, RPBE and ωB97M-V are such single points on r²SCAN+rVV10's structures, and not those methods' own minima or saddles. RPBE has no dispersion term, so can put a state that dispersion binds, as it does a large adsorbed molecule, far too high.", "search": "Where a state's sites or forms were searched, that was done with the potential PET-MAD (PET-MAD-S 1.6, learned from r²SCAN without spin), with D3(BJ) added. DFT relaxed the lowest few, and its lowest is given, passing over any that were seen to have split or swapped atoms. A lower form may exist."}, "known_errors": ["Too few measurements were found to check this sort of step. Against the measured barrier to methyl's desorption from GaAs(001), whose face and coverage needn't be ours, r²SCAN+rVV10 was 0.37 eV too low (19% of its size). On the same structures the error was 0.26 eV (13%) in HSE06-D3(BJ), 0.36 eV (18%) in rev-vdW-DF2, 0.74 eV (38%) in RPBE.", "On our structures, mostly of non-metals, VASP's single points repeated 133 of r²SCAN+rVV10's barriers to 0.008 eV on average (1% of their mean size), and 159 reaction energies to 0.012 eV (1%). A finer k-mesh moved such values by under 0.01 eV on average (under 1%), and by 0.17 eV at most.", "Energies are electronic ones, extrapolated to no smearing, with no zero-point, thermal or entropy terms and no spin–orbit coupling. They hold for this slab and coverage, and the slab's size wasn't varied for this case."], "values": [{"quantity": "desorption energy", "definition": "The energy that it takes to break the C–H bond and carry the radical to the gas, with the surface relaxed before and after. No path between the two was calculated.", "eV": {"r²SCAN+rVV10": 4.4, "HSE06-D3(BJ)": 4.46, "rev-vdW-DF2": 4.52, "RPBE": 4.25, "ωB97M-V": 4.67}, "agreement": "The slab's 4 methods with dispersion agree on the sign, and span 0.27 eV, or 6% of r²SCAN+rVV10's value. RPBE, without dispersion, has the same sign as r²SCAN+rVV10."}], "states": {"about": "All of these are r²SCAN+rVV10's, unless a key names another method. An atom's number is its place in the cell, and a bonded neighbour is any atom within about 1.3 times the sum of the covalent radii, which at a saddle can be a mere contact. Atoms' moments are Hirshfeld's. A slab's gap and edges are those of the whole thin slab at its k-points, surface states and underside included, so they aren't the material's own. Those points omit Γ, so they can overstate even the slab's gap, and serve only to compare states. The dipole is the whole cell's, and is positive where its positive end is on top.", "each": [{"state": "the surface before", "formula": "Si₄₈C₄₈H₂₄", "forms_relaxed_by_dft": 2, "bonded_neighbours_Å": {"C6": "H119 1.10, Si20 1.87, Si17 1.87, Si16 1.87", "H119": "C6 1.10"}, "bader_charges_e": {"C6": -2.19, "H119": 0.0}, "gap_eV": {"r²SCAN+rVV10": 3.24, "HSE06-D3(BJ)": 3.81}, "band_edges_from_the_vacuum_eV": {"r²SCAN+rVV10": {"highest_filled": -4.17, "lowest_empty": -0.93}, "HSE06-D3(BJ)": {"highest_filled": -4.54, "lowest_empty": -0.73}}, "dipole_e_Å": 1.12, "positions_Å": "C6 3.55 3.07 15.64; Si16 4.44 1.54 15.04; Si17 1.78 3.07 15.05; Si20 4.44 4.61 15.05; H119 3.55 3.07 16.74"}, {"state": "the surface after", "formula": "Si₄₈C₄₈H₂₃", "forms_relaxed_by_dft": 2, "bonded_neighbours_Å": {"C6": "Si16 1.84, Si17 1.84, Si20 1.84"}, "bader_charges_e": {"C6": -2.32}, "moments_muB": {"cell": 1.0, "C6": 0.59}, "gap_eV": {"r²SCAN+rVV10": 1.3, "HSE06-D3(BJ)": 1.94}, "band_edges_from_the_vacuum_eV": {"r²SCAN+rVV10": {"highest_filled": -4.27, "lowest_empty": -2.98}, "HSE06-D3(BJ)": {"highest_filled": -4.64, "lowest_empty": -2.7}}, "dipole_e_Å": 1.06, "positions_Å": "C6 3.55 3.07 15.49; Si16 4.44 1.53 15.05; Si17 1.76 3.07 15.05; Si20 4.44 4.62 15.05"}, {"state": "H in the gas", "formula": "H", "bonded_neighbours_Å": {"H1": "none"}, "bader_charges_e": {"H1": 0.0}, "moments_muB": {"molecule": 1.0, "H1": 1.0}}]}, "run_times": ["relaxations with the learned potential PET-MAD and D3(BJ), 2 runs (119 to 120 atoms): 24 to 30 s each on 8 vCPUs (Intel Xeon).", "r²SCAN+rVV10 relaxation in our DFT code, with the learned potential PET-MAD choosing the steps, 4 runs (119 to 120 atoms): 38 to 182 s each on 16 vCPUs (AMD EPYC).", "r²SCAN+rVV10 single point in our DFT code, with a search for lower electronic states, 4 runs (119 to 120 atoms): 54 to 96 s each on 16 vCPUs (AMD EPYC).", "rev-vdW-DF2 single point in our DFT code, with a search for lower electronic states, 2 runs (119 to 120 atoms): 32 to 51 s each on 16 vCPUs (AMD EPYC).", "RPBE single point in our DFT code, with a search for lower electronic states, 2 runs (119 to 120 atoms): 40 to 74 s each on 16 vCPUs (AMD EPYC, Intel Xeon).", "HSE06-D3(BJ) single point in our DFT code, with a search for lower electronic states, 2 runs (119 to 120 atoms): 13 to 14 s each on one H200.", "ωB97M-V single point in our DFT code, with a search for lower electronic states, 2 runs (119 to 120 atoms): 25 to 30 s each on one H200.", "r²SCAN+rVV10 relaxation of a molecule in our DFT code, with the learned potential PET-MAD choosing the steps (1 atoms): 35 s on 8 vCPUs (AMD EPYC).", "r²SCAN+rVV10 single point of a molecule in our DFT code, with a search for lower electronic states (1 atoms): 34 s on 8 vCPUs (AMD EPYC).", "rev-vdW-DF2 single point of a molecule in our DFT code, with a search for lower electronic states (1 atoms): 10 s on 8 vCPUs (AMD EPYC).", "RPBE single point of a molecule in our DFT code, with a search for lower electronic states (1 atoms): 7 s on 8 vCPUs (AMD EPYC).", "HSE06-D3(BJ) single point of a molecule in our DFT code, with a search for lower electronic states (1 atoms): 8 s on 8 vCPUs (AMD EPYC).", "ωB97M-V single point of a molecule in our DFT code, with a search for lower electronic states (1 atoms): 18 s on 8 vCPUs (AMD EPYC)."]}